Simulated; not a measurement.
{"formula": "FeH10C8O12", "space_group": "P-1", "property": "band gap", "method": {"name": "HSE06, without phonons or spin–orbit coupling", "program": "dft", "known_error": "In our tests on 44 magnetic insulators of 3d metals, HSE06 missed the measured gap, mostly an edge of absorption, by 0.7 eV on average, and was usually too wide."}, "notes": ["The least direct gap is taken within one spin.", "HSE06's band edges were sought on its k-mesh, at points where the ground state's bands lie at or near their edges, and where its own levels pointed to a narrower gap. So a place that symmetry doesn't fix is usually taken from those bands, and is only rough.", "Excitations within a partly filled d shell can absorb light far below this gap.", "Coordinates of k are in the reciprocal axes of the conventional cell.", "The remaining notes are on the crystal's structure and ground state.", "r²SCAN+U+rVV10 can choose the wrong magnetic order, or give one to a crystal that really has none."], "caution": "The crystal's structure or ground state is in some doubt; see the notes after the results.", "structure": {"cell": {"a": 5.064, "b": 7.255, "c": 8.744, "alpha": 65.12, "beta": 76.65, "gamma": 75.45}, "sites": [["Fe", "1a", 0, 0, 0], ["H", "1b", 0, 0, 0.5], ["H", "1g", 0, 0.5, 0.5], ["H", "2i", 0.0998, 0.3822, 0.8551], ["H", "2i", 0.1837, 0.2981, 0.0358], ["H", "2i", 0.2339, 0.8301, 0.2807], ["H", "2i", 0.4635, 0.7833, 0.1375], ["C", "2i", 0.3287, 0.3173, 0.281], ["C", "2i", 0.365, 0.7973, 0.5667], ["C", "2i", 0.3693, 0.3327, 0.436], ["C", "2i", 0.3975, 0.818, 0.7201], ["O", "2i", 0.1408, 0.3794, 0.1929], ["O", "2i", 0.1829, 0.8749, 0.4664], ["O", "2i", 0.2024, 0.2607, 0.9362], ["O", "2i", 0.2269, 0.4152, 0.5374], ["O", "2i", 0.2648, 0.9172, 0.8067], ["O", "2i", 0.2624, 0.8084, 0.1744]], "relaxed_in": "r²SCAN+U+rVV10 (U = 2.5 eV on Fe)", "starting_structure": "a measured one from the Crystallography Open Database"}, "values": {"band_gap_eV": 2.84, "gap_type": "indirect, but nearly direct", "valence_top_at": "near k = (0.07, 0.33, −0.07)", "conduction_bottom_at": "zone-boundary point k = (0.5, 0, 0.5)", "least_direct_gap_eV": 2.86, "least_direct_gap_at": "zone-boundary point k = (0.5, 0, 0.5)", "sizes_of_the_largest_moments_within_atomic_spheres_μB": {"Fe": 3.5}}, "ground_state": {"method": "r²SCAN+U+rVV10", "program": "dft", "energy_above_hull_meV_per_atom": 195, "band_gap_eV": 2.23, "magnetic_order": "ferromagnetic", "kind_of_order_is_decided_in_this_method": false}, "notes_on_the_results": {"notes": ["Both edges belong to the minority spin.", "The remaining notes are on the crystal's structure and ground state.", "Its volume ends 5% smaller than in the measured structure from which it began. The calculation leaves out thermal and zero-point expansion.", "The magnetic order is undecided, since the lowest states are too close to rank with confidence."]}, "run_times": {"this_property": ["HSE06 single point with band energies (31 atoms, 30 k-points, bands at 7 k-points, spin-polarised): 82 s on 16 vCPUs (AMD EPYC)."]}}